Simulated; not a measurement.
{"formula": "Sr2AlNbO6", "space_group": "Fm-3m", "property": "point defect", "of": {"defect": "O vacancy"}, "method": {"name": "r²SCAN supercell at one k-point, searched from several starting structures in PBEsol, corrected for its size, and set against HSE06's band edges", "program": "VASP 6.6.1, with our DFT code for the band edges and the permittivity, and pydefect 0.10.1 for the correction", "known_error": "Seven anion vacancies' levels were 0.6 eV from measured ones on average; formation energies were 0.5 eV off for Schottky and Frenkel pairs, nearly all in halides, and a like calculation of neutral oxygen vacancies was 0.8 eV off."}, "notes": ["Charges from +2 to −2 were calculated, in a supercell of 60 atoms whose images lie 9.5 Å apart. There, at one mean-value k-point, away from Γ, VASP relaxed twelve defect structures with PBEsol, and then, with r²SCAN, the best at each charge that the defect held. A relaxation stops, often at its first step in the second functional, once it is predicted to gain under 4 meV more in the first or 8 meV in the second, and that gain is counted. One that runs out of steps may have up to 50 meV left. The size correction (after Kumagai and Oba) uses a static permittivity of 26.", "The remaining notes are on the crystal's structure and ground state.", "In a wide-gap oxide of Ti, V, Nb, Ta, Mo or W, the gap in r²SCAN is typically 0 to 15% below the measured edge of absorption, by our tests."], "values": {"host_band_gap_eV": 4.51, "stable_charges": [2, 1, 0, -1], "transition_levels": [{"charges": "+2/+1", "above_valence_band_eV": 3.22, "below_conduction_band_eV": 1.3}, {"charges": "+1/0", "above_valence_band_eV": 3.93, "below_conduction_band_eV": 0.59}, {"charges": "0/-1", "above_valence_band_eV": 4.17, "below_conduction_band_eV": 0.34}], "formation_energy_with_fermi_level_at_valence_band_top_eV": {"+2": -5.23, "+1": -2.01, "0": 1.92, "-1": 6.09}, "formation_energy_with_fermi_level_in_mid_gap_eV": -0.71, "growth_for_these_energies": {"favours_the_defect": "most", "chemical_potentials_from_elements_at_0_K_eV": {"O": -4.92}, "in_equilibrium_with": ["elemental Nb", "solid SrO from the Materials Project", "solid Sr₁₀Al₆O₁₉ from the Materials Project"]}, "opposite_growth": {"chemical_potentials_from_elements_at_0_K_eV": {"O": -1.1}, "in_equilibrium_with": ["O₂ gas at 1000 K and 1 bar"], "adds_to_formation_energy_eV": 3.82}, "unpaired_electrons": {"+2": 0, "+1": 1, "0": 0, "-1": 1}, "capture_of_a_carrier": {"charge_before": 1, "captures": "hole", "zero_phonon_line_eV": 3.22, "relaxation_energy_eV": 1.07, "mean_phonon_energy_meV": 63, "huang_rhys_factor": 16.9, "classical_barrier_to_nonradiative_capture_eV": 1.08, "emission_peak_if_radiative_eV": 2.15, "emission_width_at_300_K_eV": 0.67}}, "structure": {"cell": {"a": 7.788}, "sites": [["Sr", "8c", 0.25, 0.25, 0.25], ["Al", "4a", 0, 0, 0], ["Nb", "4b", 0.5, 0.5, 0.5], ["O", "24e", 0.2455, 0, 0]], "relaxed_in": "r²SCAN", "starting_structure": "a calculated one from the Materials Cloud three-dimensional crystals database, as copied in the data set Massive Atomic Diversity"}, "ground_state": {"method": "r²SCAN", "program": "our DFT code", "energy_above_hull_meV_per_atom": 0, "magnetic_order": "none"}, "notes_on_the_results": {"notes": ["Aligned by the mean electrostatic potential, HSE06's valence-band top lies 0.76 eV below r²SCAN's, and its conduction-band bottom 0.31 eV above r²SCAN's, whose gap is 3.44 eV with the supercell's settings. Unless it is said below, a deep level stays put while those edges move, so its depth changes by that edge's shift.", "At a charge of +2, its nearest Al (at first 1.91 Å away) moves about 0.15 Å outwards, and its nearest Nb (at first 1.98 Å away) moves about 0.2 Å outwards. At a charge of +1, with one unpaired electron and 43% of the atoms' spin on one Nb, its nearest Al (at first 1.91 Å away) moves about 0.1 Å outwards, and its nearest Nb (at first 1.98 Å away) moves about 0.05 Å outwards. At a charge of 0, its nearest Al (at first 1.91 Å away) moves by under 0.05 Å on average, and its nearest Nb (at first 1.98 Å away) moves about 0.05 Å inwards. At a charge of −1, with one unpaired electron and 81% of the atoms' spin on one Nb, its nearest Al (at first 1.91 Å away) moves by under 0.05 Å on average, and its nearest Nb (at first 1.98 Å away) moves about 0.1 Å inwards.", "At a charge of +1 the defect can capture a hole from the valence-band top, which frees 3.22 eV. The atoms then move, by 2.0 amu^½ Å in mass-weighted distance, and give 1.07 eV to phonons, so the emission peaks at 2.15 eV. Of that relaxation, 0.37 eV is the correction for the cell's size, mostly for the ions' polarisation beyond it. The motion and its forces are only those within the cell. By the forces that set off that motion, the phonons' mean energy is 63 meV, and so the Huang–Rhys factor is 17. That makes the band 0.61 eV wide at half its height in the cold, and 0.67 eV at 300 K. The two states' parabolas cross 1.1 eV up, which is the classical barrier to capture without light. Any error in HSE06's gap passes into these energies. Stiff modes rule the phonons' mean energy, so the Huang–Rhys factor is a lower bound. The hole is taken from its band's edge, though by this method it first traps itself in this crystal, by perhaps 0.22 eV, which would lower the zero-phonon line by as much. In our tests in GaN, this method's emission peaks were 0.15 to 0.9 eV too low.", "O₂ is taken as no richer than at 1000 K and 1 bar, and all else is at 0 K. With the Fermi level less than 2.61 eV above the valence-band top its energy is below zero, so it would form until it had pushed the Fermi level back.", "By this method, the last electron at a charge of −1 is bound hardly more deeply, if at all, than one that traps itself in the perfect crystal, which gains 0.37 eV with its self-interaction avoided. So it may belong or pass to the host, and that charge may not be stable. In such a compound of Nb, HSE06's gap may be too wide as well as too narrow, and the levels' depths err with it. The edges' error also passes into the formation energies of charged states, and of those with a shallow or localised carrier."]}, "run_times": {"this_property": ["Our DFT code, r²SCAN single point (10 atoms, 4×4×4 k-mesh): 4 s on 4 vCPUs (Intel Xeon 6975P-C).", "Our DFT code, HSE06 single point (10 atoms, 4×4×4 k-mesh): 8 s on 16 vCPUs (Intel Xeon).", "Our DFT code, r²SCAN single point with band energies (10 atoms, 6×6×6 k-mesh, bands at 4 k-points): 6 s on 4 vCPUs (Intel Xeon 6975P-C).", "Our DFT code, r²SCAN DFPT Γ-point phonons, permittivity and Born charges with their ground state (10 atoms, 4×4×4 k-mesh, further k-points of its own for the field's response): 24 s on 4 vCPUs (AMD EPYC).", "pydefect, finite-size charge corrections, 13 runs: 2 to 5 s each on 4 vCPUs, summing to 36 s.", "Its runs, timed or not, include those on the perfect crystal, and any on an element, but not those behind its hull of competing phases."]}}